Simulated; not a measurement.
{"fragment": "CHCCH", "formula": "C3H2", "face": "NiSi(111)", "about": "Part of a network of reactions for the thermal atomic layer deposition of NiSi on itself. The slab was cut from the crystal at rev-vdW-DF2's lattice (a = 5.156, b = 3.364, c = 5.600 Å), and is 8.2 Å thick, with its lowest 57% of atoms held and Ni and Si outermost. In rev-vdW-DF2 it had the lowest surface energy, by only 1 to 3%, of 39 endings of 9 low-index faces that aren't polar, each in its smallest cell, at chemical potentials midway between those of the film's equilibria with its two neighbouring solids. In rev-vdW-DF2's tests of this slab with Cl, CO and an adatom, a finer k-mesh than the energies' moved an energy of adsorption by up to 0.01 eV (0.8%), a wider cell (where the site was the same) by 0.009 eV (0.7%), and more held layers by 0.03 eV (2.3%), where the percentages are of those energies' mean size.", "method": "Plane-wave PAW DFT. rev-vdW-DF2 made the structures and vibrations, from starts that learned potentials proposed, and r²SCAN+rVV10, optB88-vdW and RPBE are single points on those structures. optB88-vdW is close kin to rev-vdW-DF2, so their agreement shows little, and RPBE has no dispersion, so it binds large fragments too weakly. A star marks what is adsorbed. Each fragment is alone in its cell on a clean face, where a film that grows is crowded and rough. Energies are electronic, with no zero-point energy unless they say so. The slab is Ni42Si48, with its lowest 51 atoms held, in a cell of 1.16 nm² by 22.5 Å, with a dipole correction. Its k-mesh is 2×2 shifted for structures and 3×3 shifted for energies, which are extrapolated from a Gaussian smearing of 0.2 eV. Each energy had a search for lower electronic states. rev-vdW-DF2's also tested for a magnet, and the other methods have spin only where it found one. Free molecules and solids were relaxed in rev-vdW-DF2 too, in cells and meshes of their own, and each method has one cutoff for them and the slab. Atoms count as bonded within 1.22 times the sum of their covalent radii plus 0.1 Å, and hollows of different stacking aren't told apart. Wavenumbers are with the slab held still, so by the reduced mass the stretch of a bond to one of its atoms is too low, by up to about half where that atom is much the lighter.", "search": "The learned potential PET-MAD relaxed 112 starts, which were made by docking it at random sites. It then tried 64 changes to the lowest. Another learned potential relaxed 144 more starts. DFT relaxed 2 of the proposed structures.", "known_errors": ["Against 9 binding energies of H, O and small molecules on Ru, Rh and Ir, derived from measurements, the mean absolute error was 0.33 eV (29% of the mean size) in rev-vdW-DF2, 0.49 (43%) in r²SCAN+rVV10, 0.33 (29%) in optB88-vdW and 0.29 (25%) in RPBE. In rev-vdW-DF2, all of them were too strong. RPBE's error is mostly that of NH₃ and two alkanes, which it binds too weakly or not at all. In rev-vdW-DF2, 7 differences between them of over 0.2 eV (0.61 on average) were 25% off, and 100% had the right sign. So rev-vdW-DF2 missed our pass mark (0.2 eV and 25%, with differences under 50% off and 85% right in sign). Trends between faces are barely tested. No measured case had a halogen, a precursor or a large ligand, or was on Mo or a compound.", "A random 75 early fragments were searched again, about three times as hard and from another seed. In rev-vdW-DF2 that found a state over 0.1 eV lower (3% of a mean formation energy) in 6 of them, by at most 0.8 eV. The larger ones among them had had about 50 to 65 starts on PET-MAD, where later ones have 112."], "first_starts_that_became_something_else_on_PET-MAD": {"cyclo[CCHCH]*": 2}, "formation_energy_eV": {"reaction": "3 CH4(g) → CHCCH* + 5 H2(g)", "rev-vdW-DF2": 3.23, "r²SCAN+rVV10": 3.44, "optB88-vdW": 3.29, "RPBE": 4.26, "range": "1.03 eV, 29% of their mean size (0.21 eV without RPBE)", "signs": "agree"}, "in_rev-vdW-DF2": {"bonded": "C to 1 Ni and 1 Si (×2); C to 2 Si", "bonds_to_the_slab_Å": {"C1–Si(s)": [1.92], "C1–Ni(s)": [2.06], "C3–Si(s)": [1.9], "C3–Ni(s)": [2.08], "C4–Si(s)": [1.94, 1.97]}, "own_bonds_Å": {"C1–H2": 1.09, "C1–C3": 1.42, "C3–C4": 1.5, "C4–H5": 1.1}, "bader_charge_e": -2.53, "bader_charges_e": {"C1": -0.74, "H2": 0.06, "C3": -0.74, "C4": -1.18, "H5": 0.06}, "work_function_eV": {"clean": 4.92, "with_it": 4.61}, "d_band_centre_of_the_bonded_atoms_when_clean_eV": -1.9, "largest_move_of_a_slab_atom_Å": 0.4, "wavenumbers_cm-1": "332 359 420 448 536 560 640 758 780 946 1026 1122 1269 2978 3050", "poses_and_their_eV_above_it_on_the_structures_mesh": [["C to 1 Ni and 1 Si (×2); C to 2 Si", 0.0], ["C to 2 Si; C to 1 Ni and 1 Si (×2)", 0.38]], "structure_Å": "C1 0.00 0.00 1.23; H2 -0.15 0.67 2.09; C3 1.26 -0.35 0.70; C4 2.63 0.25 0.90; H5 2.94 0.49 1.93; Ni(s) 0.23 0.89 -0.61; Si(s) -1.29 -0.75 0.02; Si(s) 1.16 -1.82 -0.51; Si(s) 2.42 1.79 -0.30; Si(s) 4.01 -0.54 -0.20"}, "run_times": ["a search for a fragment's poses with the learned potential PET-MAD (95 atoms): 538 s on 16 vCPUs (AMD EPYC).", "relaxations with a learned potential, and not DFT (95 atoms): 13 s on one shared H100.", "rev-vdW-DF2 relaxation of a slab, 3 runs (90 to 95 atoms): 40 to 80 s each on 16 vCPUs (AMD EPYC).", "rev-vdW-DF2 single point on a slab, with a search for lower electronic states, 3 runs (90 to 95 atoms): 17 to 251 s each on 16 vCPUs (AMD EPYC).", "r²SCAN+rVV10 single point on a slab, with a search for lower electronic states, 2 runs (90 to 95 atoms): 106 to 180 s each on 16 vCPUs (AMD EPYC).", "optB88-vdW single point on a slab, with a search for lower electronic states, 2 runs (90 to 95 atoms): 37 to 75 s each on 16 vCPUs (AMD EPYC).", "RPBE single point on a slab, with a search for lower electronic states, 2 runs (90 to 95 atoms): 27 to 51 s each on 16 vCPUs (AMD EPYC).", "rev-vdW-DF2 force constants of an adsorbate by finite differences in the DFT code (95 atoms): 517 s on 16 vCPUs (AMD EPYC)."]}